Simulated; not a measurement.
{"formula": "KScS4", "space_group": "P4/nbm", "property": "electric field gradients and quadrupole couplings", "method": {"name": "r²SCAN", "program": "dft", "known_error": "In our tests on 74 crystals, 83 quadrupole couplings of various elements lay typically 10% from the measured ones, and within 25% four times in five, though small ones can be far off."}, "notes": ["The gradients are for atoms at rest. Vzz is the tensor's principal value of largest size. A coupling is the size of eQVzz/h, for the isotope's tabulated quadrupole moment Q (Stone, IAEA, INDC(NDS)-0833, 2021)."], "structure": {"origin_choice": 2, "cell": {"a": 5.741, "c": 7.792}, "sites": [["K", "2a", 0.25, 0.25, 0], ["Sc", "2b", 0.25, 0.25, 0.5], ["S", "8m", 0.1207, 0.8793, 0.3038]], "relaxed_in": "r²SCAN", "starting_structure": "a calculated one from the Alexandria database"}, "values": {"sites": {"K": {"Vzz_1e21_V_per_m2": -1.75, "asymmetry": 0.0, "isotope": "39K", "quadrupole_coupling_size_MHz": 2.55, "highest_NQR_line_MHz": 1.27}, "Sc": {"Vzz_1e21_V_per_m2": 1.2, "asymmetry": 0.0, "Vzz_axis": "along c", "isotope": "45Sc", "quadrupole_coupling_size_MHz": 6.39, "highest_NQR_line_MHz": 1.37}, "S": {"Vzz_1e21_V_per_m2": 24.8, "asymmetry": 0.12, "isotope": "33S", "quadrupole_coupling_size_MHz": 41.6, "highest_NQR_line_MHz": 20.9}}}, "ground_state": {"method": "r²SCAN", "program": "dft", "energy_above_hull_meV_per_atom": 51, "magnetic_order": "none"}, "notes_on_the_results": {"notes": ["The remaining notes are on the crystal's structure and ground state.", "At its size, the gap in r²SCAN is typically 20 to 40% too narrow, by our tests, and can be under half the real one."]}, "run_times": {"this_property": ["r²SCAN single point with electric field gradients (12 atoms, 150 k-points): 8 s on 4 vCPUs (Intel Xeon)."]}}